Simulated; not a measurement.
{"formula": "YSc2As3", "space_group": "Immm", "property": "Bader charges", "method": {"name": "r²SCAN, with Bader's analysis of the density", "program": "our DFT code", "known_error": "In our tests on over 100 crystals, our DFT code's and VASP's mean charges of an element differed by 0.01 e in the median, and by about 0.3 e at most, in perchlorates, where our DFT code's match a calculation with all the electrons."}, "notes": ["A Bader charge is not an oxidation state: in a salt it's usually smaller, and in an alloy it also counts how the atoms share the space.", "Our own script averages the atoms' charges, and gives any maximum of the density on a bond between two like atoms of a non-metal or metalloid to those atoms.", "Electrons between the atoms, as in an electride, count as an atom's unless the density has a maximum there."], "values": {"mean_charges_e": {"Y": 1.8, "Sc": 1.69, "As": -1.73}, "mean_basin_volumes_Å3": {"Y": 14.9, "Sc": 11.4, "As": 31.3}}, "structure": {"cell": {"a": 3.954, "b": 5.619, "c": 11.859}, "sites": [["Y", "2a", 0, 0, 0], ["Sc", "4i", 0, 0, 0.3346], ["As", "2d", 0.5, 0, 0.5], ["As", "4j", 0.5, 0, 0.1749]], "relaxed_in": "r²SCAN", "starting_structure": "a calculated one from the Alexandria database"}, "ground_state": {"method": "r²SCAN", "program": "our DFT code", "energy_above_hull_meV_per_atom": 26, "magnetic_order": "none"}, "run_times": {"this_property": ["Our DFT code, r²SCAN single point with Bader charges (6 atoms, 648 k-points): 20 s on 4 vCPUs (Intel Xeon)."]}}